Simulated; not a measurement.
{"formula": "BaSr2Au", "space_group": "R3m", "property": "magnetic ground state among collinear orders", "method": {"name": "r²SCAN", "program": "dft", "known_error": "On metals with no moment on V to Ni or in an f shell in our tests, it told rightly whether a magnet has a net moment or is an antiferromagnet in 4 of 7, gave moments to 7 of 18 that have no magnetic order, and made weak magnets' moments several times too large. Its competing phases and elements may have used any of our builds. Put on one zero, their energies agreed within 0.13 meV per atom in nine of ten, but about one magnetic run in fifty ended in another state."}, "notes": ["The moments are spins alone, and a site's is that within a sphere whose radius is about 0.4 of its atom's shortest bond.", "The values leave out spin–orbit coupling.", "r²SCAN can give a metal moments that are too large, or that the real one lacks, and can choose the wrong order."], "caution": "Some of these results are doubtful; see the notes after them.", "structure": {"cell": {"a": 4.542, "c": 32.578}, "sites": [["Ba", "3a", 0, 0, 0], ["Sr", "3a", 0, 0, 0.2197], ["Sr", "3a", 0, 0, 0.4485], ["Au", "3a", 0, 0, 0.8342]], "relaxed_in": "r²SCAN", "starting_structure": "a calculated one from the Alexandria database"}, "values": {"magnetic_order": "antiferromagnetic", "kind_of_order_is_decided_in_this_method": true, "net_moment_μB_per_formula_unit": 0.0, "site_moments_μB": {"Ba": [0.06, -0.06]}}, "ground_state": {"method": "r²SCAN", "program": "dft", "energy_above_hull_meV_per_atom": 23}, "notes_on_the_results": {"notes": ["By their coarse meshes of k-points, the list's energies can be several meV off.", "Spins are parallel out to 9.08 Å, and opposed in all of the Ba–Ba pairs at 11.17 Å and in none at 12.02 Å. The spins form alternating (001) layers, 10.9 Å apart.", "This is the lowest state found from five collinear starts. The list's distances and energies, per Ba, are from rougher runs with fewer k-points, on the structure relaxed from parallel spins. With the two compared states relaxed and with the full k-points, this state lies 107 meV per Ba below the state without moments.", "Spin–orbit coupling takes the ground state's density of states at the Fermi level from 0.12 to 1.15 per eV per atom. So large a change may come from a sharp peak, and is then unreliable."]}}